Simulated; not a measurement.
{"material": "La3Rh4Ge4", "space_group": "Immm (71)", "method": "Plane-wave PAW DFT in our DFT code, on a perfect, fully ordered crystal, which may really be disordered, or stable only at another pressure or temperature. The main method, r²SCAN, relaxed it at 0 K within its space group, and searched its primitive cell for a lower electronic or magnetic state. Its Fermi surface is in r²SCAN, PBEsol, LAK (the meta-GGA of Lebeda, Aschebrock and Kümmel), HSE06 and r²SCAN with spin–orbit coupling, all from that structure and any moments, with no further search. Spin–orbit coupling is left out unless it's named. The interpolated bands were cut into sheets at a row of energies, for a thermal mean at 295 K, and Chambers's formula was summed over the electrons' semiclassical orbits on them, without magnetic breakdown. Except in any section on phonons, the scattering isn't calculated. Every state is assumed to have either the same mean free path λ or the same relaxation time, whose size then cancels from the weak-field Hall coefficient. In r²SCAN with spin–orbit coupling the sheets are the program's coarser ones, since the run with the usual ones failed. The Hall tensors for assumed scattering in r²SCAN with spin–orbit coupling, at 295 K, and any bands' parts of them, come instead from further runs, in which our own code summed the weak-field limit of Chambers's formula over the sheets' triangles, with no orbits. Those sheets were cut at the usual accuracy.", "definitions": "The Hall tensor R is that of E = (R B) × J, and is negative for electrons. Its mean is a third of its trace. The Hall density is 1/|eR|, from that mean, and counts the carriers only for a single round pocket. ρλ is the resistivity times an equal path, and its mean is that of the mean conductivity. The Hall mobility is the size of the mean R over the mean resistivity, so in an anisotropic metal it mixes directions. It's left out where the anisotropy is extreme, or puts it above the mobility for every choice of axes. The ballistic conductance is per area of the named plane. x lies along a, y in the plane of a and b, and z at right angles to both.", "tests": "Our tests, as shares of a Hall tensor's largest component (or of 0.5e-10 m³/C, if that is more), for assumed scattering: in the main method, finer meshes and sheets moved about 4,000 metals' tensors at 0 K by a median 0.3%, about one in 100 by over 10%, and the worst by 56%. Our own sum over the triangles stands in for the orbits where the usual sheets failed, where ρλ differs over tenfold between directions, or where the tensors at 0 and 295 K lie very far apart. In PBEsol, VASP with BoltzTraP2 repeated 131 cells of up to 8 atoms within a median 2.5% for equal paths and 5% for equal times, though a tenth were over about 20% off, and the worst 73%. The finer settings moved the mean transverse magnetoresistance at 100 T nm by a median 0.3% of itself and up to 20%, where it's over 0.001%. HSE06's k-mesh is twice as coarse as the others', and neither it nor the phonons' meshes were tested.", "lab_check": "Our Hall coefficients missed their lab check, which was fixed beforehand for equal paths. In 15 nonmagnetic compounds at room temperature, two of them silicides and none an aluminide, the main method's differed from the measured ones by a median 59%, with one sign wrong, and 5 of 14 elements' signs were wrong too. For equal times the compounds' differed by 57%, with no sign wrong. With the phonons' own scattering they differed by 39%, with no sign wrong, in the 14 that gave a value. Most of the measurements are of films or were read off figures, and three doubtful ones were left out. Other studies of three of our worst misses, which we looked for only afterwards, differ from those used by up to tenfold and lie nearer to ours, so these figures may overstate our errors up to twofold.", "doubts": ["Some of these results are doubtful; see the notes after them."], "with_the_phonons'_scattering": "Its phonons weren't calculated, so its stability is unchecked too.", "Hall_coefficient_at_295_K_for_assumed_scattering_1e-10_m3_C": {"r²SCAN": {"equal_mean_free_paths": {"field along a": 9.04, "field along b": 0.099, "field along c": -3.67, "mean": 1.82}, "equal_relaxation_times": {"field along a": 11.8, "field along b": 0.471, "field along c": -3.74, "mean": 2.86}}, "PBEsol": {"equal_mean_free_paths": {"field along a": 8.0, "field along b": -0.79, "field along c": -3.63, "mean": 1.19}, "equal_relaxation_times": {"field along a": 11.6, "field along b": -0.097, "field along c": -3.52, "mean": 2.67}}, "LAK": {"equal_mean_free_paths": {"field along a": 9.1, "field along b": 0.227, "field along c": -3.78, "mean": 1.85}, "equal_relaxation_times": {"field along a": 12.1, "field along b": 0.415, "field along c": -3.67, "mean": 2.93}}, "HSE06": {"equal_mean_free_paths": {"field along a": 12.4, "field along b": -0.726, "field along c": -2.46, "mean": 3.08}, "equal_relaxation_times": {"field along a": 14.0, "field along b": -1.73, "field along c": -2.96, "mean": 3.09}}, "r²SCAN with spin–orbit coupling": {"equal_mean_free_paths": {"field along a": 9.48, "field along b": 0.677, "field along c": -3.51, "mean": 2.22}, "equal_relaxation_times": {"field along a": 12.8, "field along b": 1.31, "field along c": -3.72, "mean": 3.45}}}, "its_mean_for_equal_paths": {"sign": "All 5 methods with a value have it positive, though they share that assumption.", "range_across_methods_1e-10_m3_C": 1.89, "as_percent_of_their_mean_size": 93.0}, "from_that_mean": {"r²SCAN": {"sign": "as of holes", "Hall_density_1e22_per_cm3": 3.42, "Hall_density_per_atom": 0.702, "Hall_mobility_for_each_nm_of_path_cm2_V_s": 0.785}, "PBEsol": {"sign": "as of holes", "Hall_density_1e22_per_cm3": 5.23, "Hall_density_per_atom": 1.07, "Hall_mobility_for_each_nm_of_path_cm2_V_s": 0.531}, "LAK": {"sign": "as of holes", "Hall_density_1e22_per_cm3": 3.38, "Hall_density_per_atom": 0.692, "Hall_mobility_for_each_nm_of_path_cm2_V_s": 0.786}, "HSE06": {"sign": "as of holes", "Hall_density_1e22_per_cm3": 2.03, "Hall_density_per_atom": 0.416, "Hall_mobility_for_each_nm_of_path_cm2_V_s": 1.28}, "r²SCAN with spin–orbit coupling": {"sign": "as of holes", "Hall_density_1e22_per_cm3": 2.82, "Hall_density_per_atom": 0.578, "Hall_mobility_for_each_nm_of_path_cm2_V_s": 0.941}}, "by_band_in_r²SCAN_for_equal_paths": {"about": "The bands near the Fermi level, upwards in energy, but for those with next to no part. Two that a screw axis sticks together on a face of the zone count as one.", "bands": [{"percent_of_the_conductivity": 9.7, "part_of_the_mean_Hall_coefficient_1e-10_m3_C": 2.47}, {"percent_of_the_conductivity": 27.3, "part_of_the_mean_Hall_coefficient_1e-10_m3_C": 1.38}, {"percent_of_the_conductivity": 27.3, "part_of_the_mean_Hall_coefficient_1e-10_m3_C": -0.394}, {"percent_of_the_conductivity": 20.5, "part_of_the_mean_Hall_coefficient_1e-10_m3_C": -1.03}, {"percent_of_the_conductivity": 15.2, "part_of_the_mean_Hall_coefficient_1e-10_m3_C": -0.597}]}, "magnetoresistance": {"about": "The rise of the resistivity in a field, in % and to no finer than 0.001, for equal paths. It depends only on the field times the path. A mean is over fields and currents along x, y and z. These values have no lab check.", "transverse_mean": {"r²SCAN": {"100 T nm": 2.4, "1000 T nm": 63.0}, "PBEsol": {"100 T nm": 2.2, "1000 T nm": 60.0}, "LAK": {"100 T nm": 2.3, "1000 T nm": 60.0}, "HSE06": {"100 T nm": 1.6, "1000 T nm": 49.0}, "r²SCAN with spin–orbit coupling": {"100 T nm": 2.1, "1000 T nm": 62.0}}, "longitudinal_mean": {"r²SCAN": {"100 T nm": 0.55, "1000 T nm": 10.0}, "PBEsol": {"100 T nm": 0.55, "1000 T nm": 11.0}, "LAK": {"100 T nm": 0.46, "1000 T nm": 9.1}, "HSE06": {"100 T nm": 0.31, "1000 T nm": 7.1}, "r²SCAN with spin–orbit coupling": {"100 T nm": 0.44, "1000 T nm": 9.6}}, "in_r²SCAN_at_100_T_nm": {"field along x": {"current along x": 0.33, "current along y": 0.75, "current along z": 5.6}, "field along y": {"current along x": 0.47, "current along y": 0.38, "current along z": 6.0}, "field along z": {"current along x": 0.61, "current along y": 1.0, "current along z": 0.93}}}, "Fermi_surface": {"r²SCAN": {"rho_lambda_1e-16_ohm_m2": {"along a": 16.7, "along b": 20.5, "along c": 49.2, "mean": 23.2}, "mean_speed_1e5_m_s": 3.81, "ballistic_conductance_1e15_S_m2": {"(001)": 0.181, "(100)": 0.388, "(010)": 0.35, "(110)": 0.366, "(101)": 0.387, "(011)": 0.347, "(111)": 0.365}}, "PBEsol": {"rho_lambda_1e-16_ohm_m2": {"along a": 16.5, "along b": 20.2, "along c": 42.8, "mean": 22.5}, "mean_speed_1e5_m_s": 3.66, "ballistic_conductance_1e15_S_m2": {"(001)": 0.201, "(100)": 0.394, "(010)": 0.357, "(110)": 0.374, "(101)": 0.393, "(011)": 0.354, "(111)": 0.373}}, "LAK": {"rho_lambda_1e-16_ohm_m2": {"along a": 17.3, "along b": 20.1, "along c": 50.1, "mean": 23.5}, "mean_speed_1e5_m_s": 3.88, "ballistic_conductance_1e15_S_m2": {"(001)": 0.179, "(100)": 0.378, "(010)": 0.352, "(110)": 0.361, "(101)": 0.377, "(011)": 0.349, "(111)": 0.36}}, "HSE06": {"rho_lambda_1e-16_ohm_m2": {"along a": 17.4, "along b": 21.4, "along c": 48.5, "mean": 24.0}, "mean_speed_1e5_m_s": 4.68, "ballistic_conductance_1e15_S_m2": {"(001)": 0.183, "(100)": 0.373, "(010)": 0.337, "(110)": 0.352, "(101)": 0.372, "(011)": 0.335, "(111)": 0.351}}, "r²SCAN with spin–orbit coupling": {"rho_lambda_1e-16_ohm_m2": {"along a": 16.7, "along b": 20.8, "along c": 52.0, "mean": 23.6}, "mean_speed_1e5_m_s": 3.72, "ballistic_conductance_1e15_S_m2": {"(001)": 0.173, "(100)": 0.388, "(010)": 0.344, "(110)": 0.363, "(101)": 0.386, "(011)": 0.341, "(111)": 0.362}}}, "at_0_K": {"Hall_coefficient_1e-10_m3_C": {"r²SCAN": {"equal_mean_free_paths": {"field along a": 13.9, "field along b": 0.554, "field along c": -3.79, "mean": 3.54}, "equal_relaxation_times": {"field along a": 12.9, "field along b": -2.43, "field along c": -4.09, "mean": 2.12}}}, "largest_change_of_a_component_with_finer_meshes_and_sheets_in_r²SCAN": {"equal_mean_free_paths": {"1e-10_m3_C": 0.07, "percent_of_the_largest_component": 0.5}, "equal_relaxation_times": {"1e-10_m3_C": 0.045, "percent_of_the_largest_component": 0.3}}}, "copper_calculated_likewise": {"Hall_coefficient_at_295_K_1e-10_m3_C": {"with_the_phonons'_scattering": {"r²SCAN": -0.399, "PBEsol": -0.389, "RPBE": -0.477}, "equal_mean_free_paths": {"r²SCAN": -0.357, "PBEsol": -0.358, "LAK": -0.35, "HSE06": -0.375}, "equal_relaxation_times": {"r²SCAN": -0.452, "PBEsol": -0.453, "LAK": -0.444, "HSE06": -0.472}}, "transverse_magnetoresistance_at_100_T_nm_percent": {"r²SCAN": 0.027, "PBEsol": 0.027, "LAK": 0.027, "HSE06": 0.028}}, "structure_in_r²SCAN": {"conventional_cell": {"lengths_A": [4.1923, 4.2438, 25.3639], "angles_deg": [90.0, 90.0, 90.0]}, "primitive_vectors_A": [[-2.0962, 2.1219, 12.6819], [2.0962, -2.1219, 12.6819], [2.0962, 2.1219, -12.6819]], "fractional_sites": [["La", 0.0, 0.0, 0.0], ["La", 0.3557, 0.8557, 0.5], ["La", 0.6443, 0.1443, 0.5], ["Rh", 0.2498, 0.2498, 0.0], ["Rh", 0.7502, 0.7502, 0.0], ["Rh", 0.1008, 0.6008, 0.5], ["Rh", 0.8992, 0.3992, 0.5], ["Ge", 0.4506, 0.4506, 0.0], ["Ge", 0.5494, 0.5494, 0.0], ["Ge", 0.199, 0.699, 0.5], ["Ge", 0.801, 0.301, 0.5]]}, "notes_on_the_results": {"doubts": ["In HSE06 the program warned of a possible lower state, with a gap or unpaired spins, though true metals can get that warning too. None was searched for.", "In r²SCAN its ρλ differs 2.9-fold between directions, so a polycrystal's Hall coefficient can lie far from this mean."]}, "run_times": ["relaxation of the crystal in our DFT code, with no result as it ran out of memory: 564 s on 32 vCPUs (AMD EPYC 9755).", "r²SCAN relaxation of the crystal, with a search for lower electronic states, in our DFT code (11 atoms): 244 s on one H100.", "r²SCAN Fermi sheets at 295 K, with their orbits in a magnetic field, in our DFT code (11 atoms): 1,128 s on 16 vCPUs (Intel Xeon).", "r²SCAN Fermi sheets at 0 K, with their orbits in a magnetic field, in our DFT code, 2 runs (11 atoms): 404 to 754 s each on 16 vCPUs (Intel Xeon).", "PBEsol Fermi sheets at 295 K, with their orbits in a magnetic field, in our DFT code (11 atoms): 502 s on 16 vCPUs (Intel Xeon).", "LAK Fermi sheets at 295 K, with their orbits in a magnetic field, in our DFT code (11 atoms): 325 s on 16 vCPUs (AMD EPYC).", "HSE06 Fermi sheets at 295 K, with their orbits in a magnetic field, in our DFT code (11 atoms): 666 s on 16 vCPUs (AMD EPYC).", "r²SCAN with spin–orbit coupling Fermi sheets at 295 K, with their orbits in a magnetic field, in our DFT code, in which at least one calculation stopped for want of memory, 2 runs: 82 to 100 s each on 16 vCPUs (AMD EPYC, Intel Xeon).", "r²SCAN with spin–orbit coupling Fermi sheets at 295 K, with their orbits in a magnetic field, in our DFT code, in which at least one calculation stopped for want of memory: 227 s on 32 vCPUs (Intel Xeon).", "r²SCAN with spin–orbit coupling Fermi sheets at 295 K, with their orbits in a magnetic field, in our DFT code (11 atoms): 312 s on 32 vCPUs (AMD EPYC).", "r²SCAN with spin–orbit coupling Fermi sheets at 295 K, for the sum over their triangles, in our DFT code, in which at least one calculation stopped for want of memory: 148 s on 16 vCPUs (Intel Xeon).", "r²SCAN with spin–orbit coupling Fermi sheets at 295 K, for the sum over their triangles, in our DFT code, in which at least one calculation stopped for want of memory: 256 s on 32 vCPUs (AMD EPYC).", "r²SCAN with spin–orbit coupling Fermi sheets at 295 K, for the sum over their triangles, in our DFT code (11 atoms): 1,195 s on 32 vCPUs (AMD EPYC)."]}